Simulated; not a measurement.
{"formula": "Co2OF3", "space_group": "C2/m", "property": "magnetic ground state among collinear orders", "method": {"name": "r²SCAN+U (U = 2.3 eV on Co)", "program": "dft", "known_error": "On oxides and halides with a U in our tests, it told rightly whether a magnet has a net moment or is an antiferromagnet in 158 of 184, missed measured ordered moments by 0.3 μB on average, and gave an order to 10 of 11 that really have none. Its competing phases and elements may have used any of our builds. Put on one zero, their energies agreed within 0.13 meV per atom in nine of ten, but about one magnetic run in fifty ended in another state."}, "notes": ["The moments are spins alone, and a site's is that within a sphere whose radius is about 0.4 of its atom's shortest bond.", "A label such as Co1 counts that element's sites, in the structure's order.", "In our tests on five chlorides and bromides, the gap in r²SCAN with a U was up to 1.5 eV too narrow. We have tested no fluoride, whose gap may be several eV too narrow."], "caution": "Some of these results are doubtful; see the notes after them.", "structure": {"cell": {"a": 8.983, "b": 6.531, "c": 8.995, "beta": 93.31}, "sites": [["Co", "2a", 0, 0, 0], ["Co", "2d", 0, 0.5, 0.5], ["Co", "4i", 0.1471, 0, 0.6142], ["Co", "4i", 0.2405, 0, 0.2625], ["Co", "4i", 0.3934, 0, 0.8952], ["O", "4g", 0, 0.2806, 0], ["O", "4i", 0.278, 0, 0.4795], ["F", "4h", 0, 0.1912, 0.5], ["F", "4i", 0.0101, 0, 0.2334], ["F", "4i", 0.2252, 0, 0.0351], ["F", "4i", 0.4699, 0, 0.2713], ["F", "8j", 0.2424, 0.3087, 0.2416]], "relaxed_in": "r²SCAN+U (U = 2.3 eV on Co)", "starting_structure": "a calculated one from the Materials Project"}, "values": {"magnetic_order": "ferrimagnetic", "kind_of_order_is_decided_in_this_method": false, "net_moment_μB_per_formula_unit": 0.5, "magnetisation_T": 0.088, "site_moments_μB": {"Co1": -2.9, "Co2": -2.49, "Co3": 2.8, "Co4": -2.54, "Co5": 2.78, "O1": 0.03, "O2": 0.34, "F1": 0.06, "F5": 0.05}, "list_of_orders": [{"order": "the ground state's order (spins opposed in none of the Co5–Co5 pairs at 2.66 Å, none of the Co2–Co4 pairs at 3.11 Å, none of the Co1–Co4 pairs at 3.12 Å, none of the Co3–Co5 pairs at 3.27 Å, all of the Co3–Co4 pairs at 3.36 Å, all of the Co1–Co5 pairs at 3.54 Å, all at 3.72 Å and all of the Co2–Co5 pairs at 3.74 Å)", "energy_meV_per_magnetic_atom": -92}, {"order": "spins opposed in none of the Co5–Co5 pairs at 2.66 Å, none of the Co2–Co4 pairs at 3.11 Å, none of the Co1–Co4 pairs at 3.12 Å, all of the Co3–Co5 pairs at 3.27 Å, all of the Co3–Co4 pairs at 3.36 Å, all of the Co1–Co5 pairs at 3.54 Å, none at 3.72 Å and none of the Co2–Co5 pairs at 3.74 Å", "energy_meV_per_magnetic_atom": -83}, {"order": "spins opposed in none of the Co5–Co5 pairs at 2.66 Å, none of the Co2–Co4 pairs at 3.11 Å, all of the Co1–Co4 pairs at 3.12 Å, all of the Co3–Co5 pairs at 3.27 Å, all of the Co3–Co4 pairs at 3.36 Å, all of the Co1–Co5 pairs at 3.54 Å, all at 3.72 Å and none of the Co2–Co5 pairs at 3.74 Å", "energy_meV_per_magnetic_atom": -82}, {"order": "spins opposed in all of the Co5–Co5 pairs at 2.66 Å, none of the Co2–Co4 pairs at 3.11 Å, all of the Co1–Co4 pairs at 3.12 Å, none of the Co3–Co5 pairs at 3.27 Å, all of the Co3–Co4 pairs at 3.36 Å, half of the Co1–Co5 pairs at 3.54 Å, all at 3.72 Å and all of the Co2–Co5 pairs at 3.74 Å", "energy_meV_per_magnetic_atom": -24}, {"order": "parallel spins", "energy_meV_per_magnetic_atom": 0}]}, "ground_state": {"method": "r²SCAN+U", "program": "dft", "energy_above_hull_meV_per_atom": 69}, "notes_on_the_results": {"notes": ["By their coarse meshes of k-points, the list's energies can be several meV off.", "Another structure of this formula, one from the Materials Project in space group Imma, lies 8 meV per atom below the crystal.", "Spins are parallel out to 3.26 Å, and opposed in all of the Co3–Co4 pairs at 3.32 Å and in all of the Co2–Co3 pairs at 3.39 Å.", "This is the lowest state found from 61 collinear starts. The list's distances and energies, per Co, are from rougher runs with fewer k-points, on the structure relaxed from parallel spins. With the two compared states relaxed and with the full k-points, this state lies 101 meV per Co below parallel spins. The list leaves out further states, from −81 up.", "The electrons with a U may settle in several states, and this is the lowest that a search found in this cell. A run that starts from free atoms' orbitals, with high parallel spins, ends instead in a metal. That lies 3 meV per atom above the lowest state that a search of the orbitals finds, with both on a starting guess that a learned potential had relaxed and DFT hadn't."]}}